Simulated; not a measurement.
{"step": "cyclo[CH(O)CHCHCHCHCH]* + O* → cyclo[CCHCH(O)CHCHCH]* + OH*", "face": "Ir(211)", "about": "Part of a network of reactions for the thermal atomic layer deposition of Ir on itself. The slab was cut from the crystal at rev-vdW-DF2's lattice (a = 3.859 Å), and is 8.5 Å thick, with its lowest 50% of atoms held. It has (111) terraces three atoms wide, between (100) steps. In rev-vdW-DF2's tests of this slab with Cl, CO and an adatom, a finer k-mesh than the energies' moved an energy of adsorption by up to 0.008 eV (0.4%), a wider cell (where the site was the same) by 0.009 eV (0.5%), and more held layers by 0.02 eV (1.2%), where the percentages are of those energies' mean size.", "method": "Plane-wave PAW DFT in our DFT code. rev-vdW-DF2 made the structures and vibrations, from starts that learned potentials proposed, and r²SCAN+rVV10, optB88-vdW and RPBE are single points on those structures. optB88-vdW is close kin to rev-vdW-DF2, so their agreement shows little, and RPBE has no dispersion, so it binds large fragments too weakly. A star marks what is adsorbed. Each fragment is alone in its cell on a clean face, where a film that grows is crowded and rough. Energies are electronic, with no zero-point energy unless they say so. The slab is Ir72, with its lowest 36 atoms held, in a cell of 1.09 nm² by 25 Å, with a dipole correction. Its k-mesh is 2×2 shifted for structures and 3×3 shifted for energies, which are extrapolated from a Gaussian smearing of 0.2 eV. Each energy had a search for lower electronic states. rev-vdW-DF2's also tested for a magnet, and the other methods have spin only where it found one. Wavenumbers are with the slab held still, so by the reduced mass the stretch of a bond to one of its atoms is too low, by up to about half where that atom is much the lighter. Reactants and products are each at their lowest found, and apart, from runs that aren't among those timed here. Atoms count as bonded within 1.22 times the sum of their covalent radii plus 0.1 Å, and hollows of different stacking aren't told apart.", "search": "The learned potential PET-MAD began 18 scans and 40 guesses with the bonds half made, and refined the lowest, which it also tried at 24 other places. Another learned potential climbed from 32 copies of the lowest tops. DFT tried 2 of the lowest paths, and a lower one may exist. Moves between sites and conformers are taken to be faster than the step. One calculator jumped between all these structures, which is the likely cause of any warning on its trajectory's energy.", "known_errors": ["Against 15 barriers of small molecules on Ru, Rh, Ir and NiAl, derived from measurements (three are those of functionals that match molecular beams, one of them RPBE), the mean absolute error was 0.41 eV (46% of the mean size) in rev-vdW-DF2, 0.50 (55%) in r²SCAN+rVV10, 0.35 (39%) in optB88-vdW and 0.16 (18%) in RPBE. On average rev-vdW-DF2 put the 7 from the gas 0.56 eV (77%) too low, the 5 splittings on the surface 0.29 eV (31%) too low and the 3 recombinations 0.28 eV (22%) too high. In rev-vdW-DF2, 29 differences between them of over 0.2 eV (0.87 on average) were 58% off, and 86% had the right sign. So rev-vdW-DF2 missed our pass mark (0.2 eV and 25%, with differences under 50% off and 85% right in sign). RPBE met it. Trends between faces are barely tested. No measured case had a halogen, a precursor or a large ligand, or was on Mo or a silicide.", "A random 162 steps were searched again on PET-MAD alone, about three times as hard and from another seed. In rev-vdW-DF2 its top was over 0.1 eV lower (about 14% of a typical barrier) in 24, and that much higher in 11. Only 10 of the lower ones were converged saddles that lead to the products, and those were at most 0.5 eV lower.", "As a test of the program alone, VASP made r²SCAN+rVV10 single points on the same structures for 1099 steps of smaller fragments without spin. Its barriers differed from our DFT code's by a mean 0.004 eV (0.6% of their mean size), and by at most 0.03."], "outcome": "The top is a saddle that was converged on DFT's forces, with a negative curvature along its mode. DFT relaxations from its two sides gave the structures before and after it. Those could stop at 0.05 eV/Å, so either may be a shelf and no true minimum.", "top_above_the_reactants_eV": {"rev-vdW-DF2": 1.49, "r²SCAN+rVV10": 1.56, "optB88-vdW": 1.59, "RPBE": 1.84, "range": "0.35 eV, 22% of their mean size (0.10 eV without RPBE)"}, "reaction_energy_eV": {"rev-vdW-DF2": 0.52, "r²SCAN+rVV10": 0.54, "optB88-vdW": 0.57, "RPBE": 0.64, "range": "0.12 eV, 21% of their mean size (0.05 eV without RPBE)", "signs": "agree"}, "rates": {"about": "By transition-state theory, at kT/h over the highest in free energy of the top and the two sides, with no tunnelling, diffusion or count of equivalent paths. Where two fragments meet, a constant is per site, and is to be multiplied by both coverages. The adsorbate's atoms vibrate harmonically on a rigid slab, with imaginary modes and those under 50 cm⁻¹ raised to that, which understates the entropy of what is loosely bound.", "°C": [200, 300, 400], "forward": {"rev-vdW-DF2_zero_point_change_to_the_top_eV": -0.19, "rev-vdW-DF2_prefactor_over_the_top_at_300_°C_per_s": "2.8e+12", "log10_rate_constant_per_s": {"rev-vdW-DF2": [-1.5, 1.0, 2.7], "r²SCAN+rVV10": [-2.3, 0.3, 2.2], "optB88-vdW": [-2.5, 0.1, 2.0], "RPBE": [-5.2, -2.1, 0.1], "range": [3.7, 3.1, 2.6], "range_without_RPBE": [1.0, 0.9, 0.7]}}, "backward": {"rev-vdW-DF2_zero_point_change_to_the_top_eV": -0.14, "rev-vdW-DF2_prefactor_over_the_top_at_300_°C_per_s": "3.2e+12", "log10_rate_constant_per_s": {"rev-vdW-DF2": [3.6, 5.1, 6.3], "r²SCAN+rVV10": [3.1, 4.7, 5.9], "optB88-vdW": [3.1, 4.8, 5.9], "RPBE": [1.2, 3.2, 4.6], "range": [2.4, 1.9, 1.7], "range_without_RPBE": [0.5, 0.4, 0.4]}}}, "in_rev-vdW-DF2": {"apart": {"cyclo[CH(O)CHCHCHCHCH]*": "O to 1 Ir; C to 1 Ir (×5)", "O*": "O to 2 Ir", "OH*": "O to 2 Ir", "cyclo[CCHCH(O)CHCHCH]*": "O to 1 Ir; C to 1 Ir (×4); C to 2 Ir"}, "along_the_path": {"before": {"eV_against_the_top_on_the_structures_mesh": -1.42, "parting_C6–H7_Å": 1.09, "forming_H7–O14_Å": 2.46, "bonded": "O to 1 Ir; C to 1 Ir (×5); O to 2 Ir"}, "top": {"eV_against_the_top_on_the_structures_mesh": 0.0, "parting_C6–H7_Å": 1.49, "forming_H7–O14_Å": 1.17, "bonded": "O to 1 Ir; C to 1 Ir (×5); O to 2 Ir"}, "after": {"eV_against_the_top_on_the_structures_mesh": -0.53, "parting_C6–H7_Å": 2.63, "forming_H7–O14_Å": 0.98, "bonded": "O to 1 Ir; C to 1 Ir (×4); C to 2 Ir; O to 2 Ir"}}, "at_the_top": {"bonds_to_the_slab_Å": {"O1–Ir(s)": [1.97], "C4–Ir(s)": [2.15], "C6–Ir(s)": [2.23], "C8–Ir(s)": [2.15], "C10–Ir(s)": [2.39], "C12–Ir(s)": [2.16], "O14–Ir(s)": [2.02, 2.05]}, "own_bonds_Å": {"O1–C2": 1.42, "C2–C4": 1.53, "C4–C6": 1.44, "C6–C8": 1.49, "C8–C10": 1.47, "C2–C12": 1.52, "C10–C12": 1.43, "H7–O14": 1.17}, "bader_charge_e": -1.19, "bader_charges_e": {"O1": -0.91, "C2": 0.54, "C4": -0.1, "C6": -0.28, "C8": -0.08, "C10": -0.08, "C12": -0.09, "O14": -0.9}, "work_function_eV": {"clean": 5.53, "with_it": 4.92}, "d_band_centre_of_the_bonded_atoms_when_clean_eV": -2.03, "largest_move_of_a_slab_atom_Å": 0.13, "wavenumbers_cm-1": "1262i 114 133 184 266 312 328 364 393 441 474 484 495 520 556 621 672 776 823 834 848 897 921 926 946 986 1046 1107 1125 1194 1237 1255 1277 1311 1323 1327 1386 2857 2999 3005 3015 3025", "structure_Å": "O1 0.00 0.00 1.94; C2 0.31 -1.34 2.28; H3 0.02 -1.46 3.34; C4 -0.53 -2.30 1.43; H5 -1.61 -2.16 1.57; C6 -0.06 -3.59 0.99; H7 -1.28 -4.42 1.16; C8 1.35 -3.96 1.28; H9 1.52 -4.99 1.63; C10 2.23 -2.93 1.85; H11 3.19 -3.27 2.26; C12 1.79 -1.60 2.12; H13 2.42 -0.98 2.77; O14 -2.25 -5.07 1.31; Ir(s) 0.32 0.50 0.07; Ir(s) -0.02 -2.08 -0.65; Ir(s) 2.18 -3.88 -0.70; Ir(s) 2.51 -1.32 0.11; Ir(s) -3.85 -4.70 0.07; Ir(s) -1.75 -6.56 0.05"}}, "run_times": ["a search for a fragment's poses with the learned potential PET-MAD (85 atoms): 907 s on 16 vCPUs (Intel Xeon).", "a search for a step's saddles with the learned potential PET-MAD (86 atoms): 1,055 s on 16 vCPUs (AMD EPYC).", "rev-vdW-DF2 search for a saddle and its ends in our DFT code, with the learned potential PET-MAD choosing the steps (86 atoms): 1,307 s on 16 vCPUs (Intel Xeon).", "rev-vdW-DF2 relaxation of a slab in our DFT code (72 atoms): 37 s on 16 vCPUs (AMD EPYC).", "rev-vdW-DF2 single point on a slab in our DFT code, with a search for lower electronic states, 3 runs (72 to 86 atoms): 23 to 314 s each on 16 vCPUs (AMD EPYC).", "r²SCAN+rVV10 single point on a slab in our DFT code, with a search for lower electronic states, 2 runs (72 to 86 atoms): 120 to 213 s each on 16 vCPUs (AMD EPYC).", "optB88-vdW single point on a slab in our DFT code, with a search for lower electronic states, 2 runs (72 to 86 atoms): 48 to 79 s each on 16 vCPUs (AMD EPYC).", "RPBE single point on a slab in our DFT code, with a search for lower electronic states, 2 runs (72 to 86 atoms): 37 to 58 s each on 16 vCPUs (AMD EPYC).", "searches for saddles and their ends with a learned potential, and not DFT (86 atoms): 28 s on one shared H100.", "rev-vdW-DF2 force constants of an adsorbate by finite differences in our DFT code, 3 runs (86 atoms): 415 to 643 s each on 16 vCPUs (AMD EPYC)."]}